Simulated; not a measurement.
{"material": "P-3m1 PtTe₂(0001) on Pm-3m TbHg(111)", "family": "joints between two conductors", "design": {"substrate": "TbHg", "film": "PtTe2", "fit": 1}, "method": "One abrupt interface between two stoichiometric slabs in vacuum, at 0 K, with the film strained to the substrate. Indices are on the axes of each space group's standard setting. Each crystal was relaxed beforehand in r²SCAN+rVV10 in VASP. The learned potential PET-MAD ranked its faces and endings, and with D3 chose the arrangement, and but for magnetic metals and some other magnets set the film's thinning and inner displacements and each slab's far face, which DFT holds as they are. r²SCAN+rVV10 in our DFT code (PAW, 480 eV, dipole correction) relaxed up to 6 Å on each side of the interface, and the same atoms of each slab alone, for up to three pairs of endings. The values are those of the pair with the highest work of separation less the cost of its two cuts, which is the potential's less what the bare slabs gain in DFT.", "check_against_measurements": {"summary": "The works were compared with published values for 30 pairs. The 6 pairs of solid elements, whose values rest on estimated surface energies, were 0.27 J/m² off (root mean square), but the 24 of a metal on a carbide, nitride or boride, mostly measured as liquid drops and then raised by 28% (the median by which the solid metals' calculated surface energies exceed their liquids' measured surface tensions), were 1.3 J/m² too high on average, and their differences hardly beat predicting none (1.15 against 1.26 J/m²). The work functions of 41 faces, nearly all of elements, were 0.31 eV off, and 0.11 eV too low on average. Works between other compounds, and the distance, are unchecked. About a fifth of the library was added after this comparison: most of its magnets, ordered alloys and semimetals, every crystal of over 24 atoms, and those with Pr, Nd or a noble gas.", "properties": {"work of separation": {"bar": "missed, with an error in a change of 1.18 J/m², against a bar of 0.45 and 1.44 for predicting no change", "least_change_taken_as_resolved": "1.45 J/m²"}, "contact potential": {"bar": "missed, with an error in a change of 0.41 eV, against a bar of 0.30 and 0.82 for predicting no change", "least_change_taken_as_resolved": "0.45 eV"}}}, "known_limit": "Where our DFT code holds a lanthanide's 4f shell in the core, it uses pslibrary's PAW files with an added f projector. That projector was set by agreement with VASP, so a repeat in VASP isn't wholly independent.", "warnings": ["The 4f electrons of Tb are held in the core, as for a trivalent atom, by pslibrary's PAW files with an added f projector that was set by agreement with VASP.", "Nothing tests how far the two crystals would react in time, or whether this interface could be grown. Other faces, endings or oxygen contents can give very different values."], "caution": "Some of these results are doubtful; see the notes after them.", "substrate": {"formula": "TbHg", "space_group": "Pm-3m", "lattice_lengths_A": [3.695, 3.695, 3.695], "face": "(111)", "cells_in_the_ending": 1, "outer_planes_before_relaxing": "Tb, Hg at 1.1 Å, Tb at 2.1 Å", "on_the_relaxed_bare_face": "each element's outermost atom lies at a depth of 0.0 Å for Tb and 0.7 Å for Hg", "bare_work_function_eV": 2.76}, "film": {"formula": "PtTe2", "space_group": "P-3m1", "lattice_lengths_A": [4.042, 4.042, 5.304], "face": "(0001)", "cells_in_the_ending": 1, "outer_planes_before_relaxing": "Te, Pt at 1.4 Å, Te at 2.7 Å", "on_the_relaxed_bare_face": "each element's outermost atom lies at a depth of 0.0 Å for Te and 1.4 Å for Pt", "note": "The lattice lengths are the unstrained crystal's, and the bare levels the strained film's.", "bare_work_function_eV": 4.46}, "fit": "7 cells of PtTe₂(0001) on 4 of TbHg(111), with [1-540] along [10-1], in 94.6 Å² and 111 atoms; the film is strained by −2.3% and −2.3% in the plane and +4.0% along its normal", "values": {"work_of_separation_J_per_m2": 1.89, "shortest_distance_across_A": 2.82, "contact_potential_eV": 1.7}, "standard_errors": {}, "definitions": {"work_of_separation_J_per_m2": "The energy to part the interface into two relaxed slabs, with the film still strained.", "shortest_distance_across_A": "The shortest distance between an atom of the substrate and one of the film.", "contact_potential_eV": "The film's work function less the substrate's, on the bare faces that join."}, "search": ["the learned potential PET-MAD, with D3's dispersion, relaxed 32 placings of 2 pairs of endings, and has a work of separation of 1.86 J/m² for this one", "TbHg ends, before relaxing and in one cell of its face, in Tb, Hg at 1.1 Å, Tb at 2.1 Å", "PtTe₂ ends, before relaxing and in one cell of its face, in Te, Pt at 1.4 Å, Te at 2.7 Å", "the potential has no spin, and was given Y in place of Tb"], "other_endings": ["in the same DFT with TbHg ending in Hg, Tb at 1.1 Å, Hg at 2.1 Å, which ranks 0.71 J/m² behind: contact potential +0.58 eV and work of separation 1.19 J/m², with a bare work function of 3.88 eV for TbHg and Te–Hg nearest across (its joined cell's furthest atom, of Tb, moved 0.94 Å)"], "bonding": "shortest distance across 2.82 Å (Pt–Tb, the film's atom first); contacts within 1.17 times their covalent radii and 0.7 Å of both atoms' shortest: Pt–Tb 3.2 per nm² at 2.82–2.83 Å, Te–Tb 20.1 per nm² at 2.98–3.32 Å", "structure": {"cell_A": [[10.45, 0.0, 0.0], [-5.225, 9.05, 0.0], [0.0, 0.0, 40.96]], "symbols": "Hg Tb Hg Tb Hg Tb Hg Tb Hg Tb Hg Tb Hg Tb Hg Tb Hg Tb Hg Tb Hg Tb Hg Tb Hg Tb Hg Tb Hg Tb Hg Tb Hg Tb Hg Tb Hg Tb Hg Tb Hg Tb Hg Tb Hg Tb Hg Tb Te Pt Te Te Pt Te Te Pt Te Te Pt Te Te Pt Te Te Pt Te Te Pt Te Te Pt Te Te Pt Te Te Pt Te Te Pt Te Te Pt Te Te Pt Te Te Pt Te Te Pt Te Te Pt Te Te Pt Te Te Pt Te Te Pt Te Te Pt Te Te Pt Te", "substrate_atoms": 48, "positions_from_the_learned_potential_A": [[-0.0, 3.02, 6.6], [2.61, 1.51, 7.5], [10.45, 0.0, 8.42], [-0.0, 3.01, 9.6], [2.61, 1.51, 10.67], [0.0, 0.0, 11.71], [0.0, 3.02, 12.77], [2.58, 1.44, 13.81], [0.0, 0.01, 15.15], [0.05, 3.08, 15.96], [2.7, 1.56, 16.86], [9.88, 0.3, 18.32], [-2.61, 7.54, 6.6], [0.0, 6.03, 7.5], [7.83, 4.53, 8.42], [-2.62, 7.54, 9.6], [-0.0, 6.04, 10.67], [-2.61, 4.53, 11.71], [-2.61, 7.54, 12.77], [-0.03, 6.05, 13.85], [-2.6, 4.53, 15.0], [-2.61, 7.57, 16.12], [0.01, 6.03, 16.9], [7.73, 4.34, 18.52], [5.22, 3.02, 6.6], [7.84, 1.51, 7.5], [5.22, 0.0, 8.42], [5.22, 3.01, 9.6], [7.83, 1.51, 10.67], [5.22, 0.0, 11.71], [5.22, 3.02, 12.77], [7.87, 1.49, 13.76], [5.25, 0.0, 15.0], [5.18, 3.06, 15.86], [7.71, 1.61, 16.7], [5.46, 0.19, 18.41], [2.61, 7.54, 6.6], [5.23, 6.03, 7.5], [2.61, 4.53, 8.42], [2.61, 7.54, 9.6], [5.22, 6.04, 10.67], [2.61, 4.53, 11.71], [2.61, 7.54, 12.77], [5.27, 6.1, 13.83], [2.64, 4.5, 14.89], [2.61, 7.43, 15.96], [5.29, 5.93, 16.91], [3.08, 4.21, 18.62], [0.42, 5.93, 34.36], [2.67, 5.5, 32.92], [1.17, 3.77, 31.52], [0.42, 5.94, 28.77], [2.66, 5.51, 27.36], [1.17, 3.78, 25.94], [0.29, 5.88, 22.05], [2.78, 5.52, 21.19], [0.27, 3.24, 19.03], [-2.56, 8.51, 34.36], [-0.32, 8.08, 32.92], [-1.81, 6.36, 31.52], [-2.56, 8.52, 28.77], [-0.32, 8.09, 27.36], [-1.81, 6.37, 25.94], [-2.42, 8.38, 23.49], [-0.56, 8.23, 21.17], [-2.0, 7.23, 19.09], [7.14, 4.64, 34.36], [-1.07, 4.21, 32.92], [7.89, 2.48, 31.52], [7.14, 4.64, 28.77], [-1.07, 4.21, 27.36], [7.89, 2.49, 25.94], [7.44, 4.48, 23.13], [-1.28, 3.94, 21.13], [7.61, 1.79, 20.13], [-0.32, 2.05, 34.36], [1.92, 1.62, 32.92], [-4.8, 8.95, 31.52], [-0.33, 2.06, 28.77], [1.92, 1.63, 27.36], [-4.8, 8.95, 25.94], [-0.37, 2.22, 23.39], [1.88, 1.68, 22.25], [-4.72, 8.9, 21.0], [4.16, 7.22, 34.36], [6.4, 6.79, 32.92], [4.91, 5.07, 31.52], [4.15, 7.23, 28.77], [6.39, 6.8, 27.36], [4.9, 5.07, 25.94], [3.95, 7.17, 23.45], [6.44, 6.74, 22.25], [5.36, 5.1, 20.48], [3.41, 3.34, 34.36], [5.65, 2.91, 32.92], [4.16, 1.19, 31.52], [3.41, 3.35, 28.77], [5.65, 2.92, 27.36], [4.16, 1.19, 25.94], [3.24, 3.72, 23.15], [5.61, 2.91, 22.0], [3.83, 1.66, 20.48], [6.4, 0.76, 34.36], [8.64, 0.33, 32.92], [1.92, 7.65, 31.52], [6.39, 0.77, 28.77], [8.63, 0.33, 27.36], [1.92, 7.66, 25.94], [6.15, 0.48, 23.05], [8.61, 0.28, 22.14], [2.47, 7.24, 19.03]], "relaxed_positions_A": [[-0.0, 3.02, 6.6], [2.61, 1.51, 7.5], [10.45, 0.0, 8.42], [-0.0, 3.01, 9.6], [2.61, 1.51, 10.67], [0.0, 0.0, 11.71], [0.0, 3.02, 12.77], [2.61, 1.48, 13.79], [0.05, -0.02, 14.95], [0.05, 3.05, 15.95], [2.79, 1.54, 16.83], [10.56, -0.03, 18.17], [-2.61, 7.54, 6.6], [0.0, 6.03, 7.5], [7.83, 4.53, 8.42], [-2.62, 7.54, 9.6], [-0.0, 6.04, 10.67], [-2.61, 4.53, 11.71], [-2.61, 7.54, 12.77], [0.04, 6.02, 13.79], [-2.57, 4.51, 14.99], [-2.5, 7.51, 15.94], [0.06, 6.02, 16.79], [7.64, 4.42, 18.49], [5.22, 3.02, 6.6], [7.84, 1.51, 7.5], [5.22, 0.0, 8.42], [5.22, 3.01, 9.6], [7.83, 1.51, 10.67], [5.22, 0.0, 11.71], [5.22, 3.02, 12.77], [7.91, 1.47, 13.78], [5.3, -0.0, 14.98], [5.29, 3.0, 15.82], [7.82, 1.54, 16.82], [5.44, 0.26, 18.45], [2.61, 7.54, 6.6], [5.23, 6.03, 7.5], [2.61, 4.53, 8.42], [2.61, 7.54, 9.6], [5.22, 6.04, 10.67], [2.61, 4.53, 11.71], [2.61, 7.54, 12.77], [5.26, 6.07, 13.78], [2.68, 4.49, 14.98], [2.65, 7.48, 15.95], [5.33, 5.9, 16.83], [2.96, 4.27, 18.48], [0.21, 5.97, 34.53], [2.45, 5.54, 33.09], [0.96, 3.81, 31.68], [0.21, 5.98, 28.94], [2.45, 5.54, 27.52], [0.96, 3.82, 26.11], [0.16, 5.98, 21.73], [2.67, 5.56, 20.98], [0.16, 3.09, 18.97], [-2.78, 8.55, 34.53], [-0.54, 8.12, 33.09], [-2.03, 6.4, 31.68], [-2.78, 8.56, 28.94], [-0.54, 8.13, 27.52], [-2.03, 6.4, 26.11], [-2.72, 8.45, 23.7], [-0.71, 8.35, 20.95], [-2.39, 7.44, 18.98], [6.93, 4.68, 34.53], [-1.28, 4.24, 33.09], [7.68, 2.52, 31.68], [6.92, 4.68, 28.94], [-1.29, 4.25, 27.52], [7.67, 2.53, 26.11], [7.36, 4.53, 23.06], [-1.45, 4.03, 20.95], [7.4, 1.95, 20.53], [-0.54, 2.09, 34.53], [1.7, 1.66, 33.09], [-5.01, 8.98, 31.68], [-0.54, 2.1, 28.94], [1.7, 1.67, 27.52], [-5.02, 8.99, 26.11], [-0.5, 2.18, 23.72], [1.68, 1.72, 22.4], [-5.04, 8.99, 21.15], [3.94, 7.26, 34.53], [6.18, 6.83, 33.09], [4.69, 5.11, 31.68], [3.94, 7.27, 28.94], [6.18, 6.84, 27.52], [4.69, 5.11, 26.11], [3.8, 7.25, 23.69], [6.23, 6.81, 22.39], [5.26, 5.2, 20.54], [3.19, 3.38, 34.53], [5.44, 2.95, 33.09], [3.94, 1.23, 31.68], [3.19, 3.39, 28.94], [5.43, 2.96, 27.52], [3.94, 1.23, 26.11], [3.06, 3.85, 23.07], [5.4, 2.96, 21.99], [3.53, 1.73, 20.53], [6.18, 0.8, 34.53], [8.42, 0.37, 33.09], [1.7, 7.69, 31.68], [6.18, 0.8, 28.94], [8.42, 0.37, 27.52], [1.7, 7.7, 26.11], [5.81, 0.48, 23.06], [8.34, 0.33, 22.39], [2.63, 7.45, 18.97]], "largest_force_eV_per_A": 0.022}, "notes_on_the_results": {"warnings": ["The joined cell has rearranged, moving an atom of Te in PtTe₂ by 1.9 Å, and another search could end elsewhere.", "The crystals have begun to react or mix, and the values include that. These atoms have lost at least half of their shortest bonds to their own crystal, and are bonded to the other: 3 Te of PtTe₂ (from Pt to Tb)."]}, "run_times": ["structure search with the learned potential PET-MAD and D3 (111 atoms): 186 s on 16 vCPUs (Intel Xeon).", "r²SCAN+rVV10 relaxation of a slab in our DFT code, 5 runs (48 to 111 atoms): 50 to 398 s each on 16 vCPUs (Intel Xeon).", "r²SCAN+rVV10 single point of a slab in our DFT code, 5 runs (48 to 111 atoms): 124 to 559 s each on 16 vCPUs (Intel Xeon)."]}